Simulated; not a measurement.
{"material": "amorphous Si₀.₉Ga₀.₁O₁.₄₂N₀.₃₅ on Si", "family": "amorphous insulators on silicon, germanium and other cubic channels", "design": {"channel": "Si", "host": "Si", "guest": "Ga", "share": 0.1, "nitrogen": 0.2}, "what": "one cell of amorphous Si₀.₉Ga₀.₁O₁.₄₂N₀.₃₅", "formula": "Ga4N16O60Si39", "method": "Quenched from the melt with the learned potential PET-MAD, which also gave the vibrations, and relaxed with its cell in r²SCAN (our DFT code). The gap with vibrations is from one snapshot, so its difference from the gap at rest is noisy. A gap is at Γ. It passes over one filled level for every 20 anions, and up to as many empty ones that are spread over fewer than ten atoms. The optical permittivity is from r²SCAN in VASP.", "check_against_measurements": {"summary": "This method failed its check, against internal photoemission from one group on 12 channels and photoemission from seven groups on silicon. Between channels, a change in the insulator's conduction edge over the channel's valence edge was 0.68 eV off (root mean square), where 0.5 was allowed and predicting no change gives 0.70. A change of insulator was 0.69 eV off for electrons, against 0.64, and 0.87 for holes, against 0.92. Without silica, both were about twice as far off as predicting no change. Against internal photoemission, the conduction edges of insulators other than silica lay 0.5 eV too low on silicon, on average, and 0.5 eV too high on germanium. Barriers for holes were 0.7 eV too high on average, and Al₂O₃'s and HfO₂'s on silicon 0.9 to 2.3 eV too high. Nine of the alloy channels weren't compared, SiGe among them. The channel's gap, which the barrier for electrons subtracts, is unchecked, as are the density, the permittivity and the bonds.", "properties": {}}, "caveats": ["By our own rule, a cell is partly crystallised if its cations' strongest Bragg peak is over half a perfect crystal's. Glassy ones have 0.15 to 0.4 of it, and some lie between.", "The hybrid's gaps of these glasses can miss those of real films by about 2 eV either way. Silica's is 9.9 eV against a measured 8.9 (Afanas'ev and Stesmans, 2000)."], "quench_ps": 13.8, "partly_crystallised": false, "density_g_cm3": 2.669, "optical_permittivity_zz": 2.601, "gap_ev": {"r2scan": 5.223, "hse06": 6.268, "dielectric_dependent_pbe0": 8.321, "dielectric_dependent_pbe0_with_vibrations": 6.789}, "cations": {"Ga": {"anions_around": 3.25, "median_bond_angstrom": 1.866}, "Si": {"anions_around": 4.0, "median_bond_angstrom": 1.635}}, "largest_force_left_ev_angstrom": 0.035, "structure_from_learned_potential": {"lattice_angstrom": [[11.717, 0.0, 0.0], [0.0, 11.717, 0.0], [0.0, 0.0, 11.717]], "sites_fractional": [["O", 0.2329, 0.1837, 0.5211], ["Si", 0.2871, 0.7995, 0.155], ["O", 0.2831, 0.5066, 0.0496], ["O", 0.7232, 0.9299, 0.7328], ["Si", 0.8749, 0.5176, 0.2482], ["O", 0.1982, 0.3501, 0.9039], ["Si", 0.8172, 0.5097, 0.6554], ["O", 0.6974, 0.6763, 0.4703], ["O", 0.5065, 0.8048, 0.4034], ["Ga", 0.055, 0.5863, 0.7573], ["O", 0.38, 0.7214, 0.082], ["O", 0.432, 0.969, 0.5356], ["N", 0.1936, 0.2288, 0.3135], ["O", 0.7964, 0.8388, 0.3535], ["O", 0.2254, 0.0994, 0.1105], ["O", 0.3382, 0.9903, 0.9363], ["N", 0.701, 0.2653, 0.4749], ["O", 0.0683, 0.4069, 0.7142], ["Si", 0.7101, 0.1839, 0.6028], ["Si", 0.729, 0.3484, 0.8209], ["O", 0.2865, 0.3973, 0.6677], ["O", 0.7738, 0.2804, 0.9318], ["O", 0.8798, 0.8512, 0.5991], ["O", 0.681, 0.5394, 0.6351], ["O", 0.1452, 0.3789, 0.4916], ["Si", 0.6102, 0.5867, 0.5258], ["Si", 0.4409, 0.4867, 0.3574], ["O", 0.1422, 0.6338, 0.4344], ["Si", 0.2811, 0.1898, 0.1982], ["Ga", 0.906, 0.002, 0.0917], ["O", 0.0657, 0.5053, 0.0005], ["Si", 0.494, 0.7356, 0.0051], ["O", 0.3635, 0.3803, 0.4065], ["Ga", 0.6014, 0.1526, 0.4203], ["Si", 0.3809, 0.424, 0.1065], ["O", 0.9646, 0.949, 0.2297], ["N", 0.1449, 0.2189, 0.7084], ["Si", 0.0109, 0.0084, 0.8682], ["O", 0.2389, 0.0032, 0.4004], ["Si", 0.804, 0.7089, 0.391], ["O", 0.2273, 0.9905, 0.6178], ["N", 0.0164, 0.5637, 0.2407], ["O", 0.4978, 0.6583, 0.5658], ["Si", 0.472, 0.0563, 0.6516], ["O", 0.5622, 0.4942, 0.4296], ["Si", 0.8342, 0.9465, 0.276], ["O", 0.8481, 0.4389, 0.5396], ["Si", 0.1318, 0.8298, 0.7543], ["N", 0.3579, 0.8991, 0.2252], ["Si", 0.303, 0.5219, 0.7295], ["Si", 0.1462, 0.5992, 0.298], ["O", 0.9223, 0.251, 0.4496], ["O", 0.0806, 0.7545, 0.8624], ["O", 0.0398, 0.0778, 0.4504], ["N", 0.2997, 0.7905, 0.5033], ["Si", 0.0993, 0.3045, 0.8185], ["Si", 0.2926, 0.9343, 0.5069], ["O", 0.7959, 0.6231, 0.2856], ["O", 0.4529, 0.7957, 0.8872], ["O", 0.1296, 0.0611, 0.9203], ["O", 0.8323, 0.406, 0.3176], ["O", 0.7121, 0.2539, 0.7203], ["Si", 0.1651, 0.3458, 0.6242], ["Si", 0.5129, 0.4923, 0.9023], ["O", 0.3701, 0.1434, 0.6871], ["N", 0.5821, 0.1179, 0.5879], ["O", 0.9907, 0.29, 0.8961], ["Si", 0.2209, 0.0027, 0.0117], ["O", 0.5953, 0.8088, 0.0639], ["O", 0.8675, 0.5106, 0.1078], ["Si", 0.1923, 0.4828, 0.9494], ["Si", 0.0587, 0.8091, 0.9961], ["Si", 0.7747, 0.9428, 0.6079], ["N", 0.7599, 0.9575, 0.154], ["N", 0.5524, 0.0219, 0.3479], ["O", 0.2072, 0.4723, 0.2944], ["O", 0.2669, 0.8461, 0.7759], ["O", 0.8251, 0.4348, 0.7707], ["O", 0.3162, 0.307, 0.1365], ["Si", 0.4212, 0.7158, 0.4639], ["Si", 0.9469, 0.7304, 0.5928], ["O", 0.4223, 0.5181, 0.7981], ["Si", 0.3809, 0.9003, 0.8398], ["Si", 0.554, 0.9235, 0.451], ["O", 0.2774, 0.6055, 0.6202], ["N", 0.1991, 0.5608, 0.8252], ["O", 0.468, 0.4059, 0.0013], ["Si", 0.9928, 0.5734, 0.0951], ["O", 0.9135, 0.158, 0.0693], ["N", 0.0944, 0.7466, 0.6332], ["N", 0.9152, 0.618, 0.6829], ["O", 0.8255, 0.0593, 0.361], ["N", 0.1834, 0.8639, 0.0556], ["O", 0.0528, 0.9432, 0.7517], ["O", 0.9969, 0.7058, 0.0611], ["N", 0.9623, 0.9142, 0.9674], ["Si", 0.4499, 0.0052, 0.2326], ["Si", 0.9052, 0.114, 0.4604], ["Ga", 0.7724, 0.9997, 0.856], ["Si", 0.2002, 0.692, 0.5442], ["N", 0.8971, 0.0966, 0.8463], ["O", 0.5435, 0.6114, 0.9646], ["O", 0.5326, 0.0166, 0.1229], ["O", 0.9217, 0.6883, 0.4633], ["N", 0.8212, 0.0822, 0.5808], ["O", 0.3948, 0.1339, 0.2504], ["O", 0.6655, 0.9063, 0.5271], ["Si", 0.1662, 0.1224, 0.4129], ["Si", 0.239, 0.1275, 0.6485], ["O", 0.6178, 0.423, 0.8471], ["O", 0.2089, 0.6996, 0.2249], ["Si", 0.8209, 0.3444, 0.4412], ["Si", 0.226, 0.3623, 0.3763], ["Si", 0.6398, 0.9427, 0.0773], ["Si", 0.8911, 0.2063, 0.9442], ["O", 0.66, 0.9972, 0.9521], ["O", 0.3837, 0.6123, 0.3807], ["O", 0.4688, 0.963, 0.7517], ["O", 0.4486, 0.4716, 0.2193]]}, "structure_after_r2scan": {"lattice_angstrom": [[11.544, -0.182, -0.247], [-0.182, 11.74, -0.101], [-0.247, -0.101, 11.752]], "sites_fractional": [["O", 0.2518, 0.1801, 0.518], ["Si", 0.2833, 0.7972, 0.1537], ["O", 0.28, 0.5041, 0.0515], ["O", 0.7342, 0.9151, 0.7306], ["Si", 0.8686, 0.5152, 0.2454], ["O", 0.1972, 0.3512, 0.8981], ["Si", 0.8175, 0.5153, 0.6593], ["O", 0.6994, 0.6817, 0.4687], ["O", 0.5017, 0.8076, 0.3997], ["Ga", 0.0524, 0.6064, 0.767], ["O", 0.3732, 0.718, 0.0823], ["O", 0.4334, 0.9683, 0.539], ["N", 0.1942, 0.2232, 0.3109], ["O", 0.8026, 0.8352, 0.3431], ["O", 0.2203, 0.0928, 0.1133], ["O", 0.3427, 0.9879, 0.9454], ["N", 0.7012, 0.2658, 0.479], ["O", 0.0647, 0.3985, 0.7039], ["Si", 0.7161, 0.1872, 0.6077], ["Si", 0.7334, 0.3572, 0.826], ["O", 0.2857, 0.4036, 0.6661], ["O", 0.7788, 0.2838, 0.9329], ["O", 0.8849, 0.8564, 0.5863], ["O", 0.6808, 0.5447, 0.6355], ["O", 0.1445, 0.3695, 0.4858], ["Si", 0.6116, 0.5931, 0.5255], ["Si", 0.4397, 0.4878, 0.3555], ["O", 0.1415, 0.6271, 0.4343], ["Si", 0.2803, 0.1883, 0.1977], ["Ga", 0.9141, 0.0069, 0.0934], ["O", 0.0585, 0.4999, 0.999], ["Si", 0.4911, 0.7337, 0.0137], ["O", 0.3626, 0.3811, 0.4032], ["Ga", 0.5937, 0.1564, 0.4263], ["Si", 0.3783, 0.4211, 0.1046], ["O", 0.9753, 0.9552, 0.232], ["N", 0.1495, 0.2161, 0.6996], ["Si", 0.0067, 0.0075, 0.866], ["O", 0.2363, 0.9981, 0.3976], ["Si", 0.8026, 0.7077, 0.3846], ["O", 0.2272, 0.9893, 0.6152], ["N", 0.0102, 0.568, 0.2348], ["O", 0.5, 0.6637, 0.5638], ["Si", 0.4774, 0.0545, 0.6594], ["O", 0.5632, 0.4973, 0.4295], ["Si", 0.8435, 0.9481, 0.2766], ["O", 0.8482, 0.4421, 0.5461], ["Si", 0.131, 0.8377, 0.7489], ["N", 0.355, 0.9043, 0.2176], ["Si", 0.2991, 0.5261, 0.7341], ["Si", 0.1443, 0.5969, 0.297], ["O", 0.9234, 0.2552, 0.4574], ["O", 0.0739, 0.7582, 0.853], ["O", 0.0455, 0.0849, 0.4597], ["N", 0.299, 0.7894, 0.5015], ["Si", 0.0979, 0.3014, 0.8062], ["Si", 0.2907, 0.9325, 0.5058], ["O", 0.7865, 0.6168, 0.2818], ["O", 0.455, 0.7957, 0.8951], ["O", 0.1316, 0.0537, 0.9205], ["O", 0.8335, 0.4062, 0.3218], ["O", 0.7196, 0.2664, 0.7201], ["Si", 0.1634, 0.3448, 0.6196], ["Si", 0.5138, 0.4925, 0.9087], ["O", 0.3775, 0.1406, 0.6965], ["N", 0.586, 0.1169, 0.5944], ["O", 0.9907, 0.2829, 0.8823], ["Si", 0.2225, 0.9959, 0.0146], ["O", 0.5921, 0.8076, 0.0825], ["O", 0.8562, 0.5027, 0.1045], ["Si", 0.1857, 0.4808, 0.9487], ["Si", 0.0485, 0.8051, 0.9894], ["Si", 0.7807, 0.9446, 0.6088], ["N", 0.7675, 0.9635, 0.1534], ["N", 0.5485, 0.0247, 0.3512], ["O", 0.198, 0.4679, 0.2918], ["O", 0.2673, 0.8504, 0.7794], ["O", 0.8274, 0.4504, 0.78], ["O", 0.3099, 0.305, 0.134], ["Si", 0.4195, 0.7172, 0.4614], ["Si", 0.9465, 0.7345, 0.5872], ["O", 0.4217, 0.5224, 0.8044], ["Si", 0.3864, 0.9016, 0.8474], ["Si", 0.5519, 0.9268, 0.4513], ["O", 0.2758, 0.6122, 0.6283], ["N", 0.1948, 0.5615, 0.8284], ["O", 0.4647, 0.4037, 0.0015], ["Si", 0.9831, 0.5679, 0.0893], ["O", 0.9243, 0.1604, 0.0645], ["N", 0.0961, 0.7533, 0.6281], ["N", 0.9148, 0.628, 0.6814], ["O", 0.8328, 0.055, 0.3669], ["N", 0.177, 0.858, 0.0525], ["O", 0.0472, 0.9451, 0.7488], ["O", 0.9843, 0.6972, 0.0439], ["N", 0.9523, 0.9113, 0.9623], ["Si", 0.4517, 0.0094, 0.2293], ["Si", 0.9094, 0.1179, 0.4689], ["Ga", 0.7773, 0.9734, 0.8659], ["Si", 0.199, 0.6918, 0.5454], ["N", 0.8898, 0.0896, 0.8465], ["O", 0.5438, 0.6114, 0.9768], ["O", 0.5381, 0.0205, 0.1244], ["O", 0.923, 0.686, 0.4582], ["N", 0.8263, 0.0867, 0.5868], ["O", 0.4006, 0.1393, 0.2458], ["O", 0.6688, 0.9094, 0.5235], ["Si", 0.1716, 0.1202, 0.4121], ["Si", 0.2461, 0.128, 0.6455], ["O", 0.6202, 0.4269, 0.8549], ["O", 0.2077, 0.6978, 0.2259], ["Si", 0.8217, 0.3468, 0.4455], ["Si", 0.2228, 0.3594, 0.3722], ["Si", 0.6406, 0.9417, 0.0813], ["Si", 0.892, 0.2036, 0.939], ["O", 0.6565, 0.9764, 0.9501], ["O", 0.3803, 0.6106, 0.3781], ["O", 0.4735, 0.962, 0.7588], ["O", 0.4494, 0.4711, 0.2188]]}, "run_times": ["r²SCAN and HSE06 on the channel's crystal in our DFT code (8 atoms): 26 s on 16 vCPUs (Intel Xeon).", "melt, quench and vibrations of the glass with PET-MAD, 6 runs (119 atoms): 2,761 to 3,071 s each on 4 vCPUs (AMD EPYC).", "r²SCAN relaxation of the glass in our DFT code, 5 runs (119 atoms): 201 to 391 s each on 16 vCPUs (Intel Xeon).", "levels of the glass in our DFT code, once with HSE06 and twice with dielectric-dependent PBE0, 5 runs (119 atoms): 186 to 902 s each on 16 vCPUs (AMD EPYC, Intel Xeon).", "r²SCAN relaxation of the glass in our DFT code, with no result: 1,004 s on 16 vCPUs (Intel Xeon).", "melt and quench of the insulator on the channel with PET-MAD, 10 runs (241 atoms): 746 to 1,467 s each on 16 vCPUs (AMD EPYC, Intel Xeon).", "r²SCAN relaxation of the stack in our DFT code, 10 runs (241 atoms): 98 to 322 s each on 16 vCPUs (AMD EPYC, Intel Xeon)."]}